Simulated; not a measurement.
{"formula": "YSc3O6", "space_group": "Ia-3", "property": "surface energy and band edges", "of": {"face": "(2 0 1)", "termination": "O, with ScO at 0.13 Å, Sc at 0.25 Å and 4 O at 1.09 Å beneath it as cut"}, "method": {"name": "r²SCAN on a slab", "program": "dft", "known_error": "In our r²SCAN tests on ten faces, ionisation energies were 0.8 eV too low on average and up to 1.7 (MgO and ZnO), and seven faces' affinities 0.4 eV off on average and up to 1.2; the surface energy is untested."}, "notes": ["The band edges are the crystal's own, and leave out the face's states in the gap.", "The cut isn't flat, but goes round some atoms.", "The cut breaks 17.8 Sc–O (2.11 to 2.24 Å) and 5.3 Y–O (2.24 Å) bonds per nm², for the two new faces together.", "The slab is bare and stoichiometric. A learned potential (PET-OMat) chose its cut and starting positions, from which r²SCAN relaxed it, with its middle held. A reconstruction may have been missed.", "The remaining notes are on the crystal's structure and ground state.", "The gap in r²SCAN is typically 20 to 30% too narrow, by our tests."], "structure": {"cell": {"a": 10.032}, "sites": [["Y", "8a", 0, 0, 0], ["Sc", "24d", 0.2804, 0, 0.25], ["O", "48e", 0.1022, 0.1484, 0.6318]], "relaxed_in": "r²SCAN", "starting_structure": "an ordered model of a disordered alloy, made by putting other elements into a structure from the Materials Project or the Crystallography Open Database and relaxing it with the learned potential PET-OMat", "slab": {"atoms": 320, "thickness_A": 17.9, "surface_cell": {"a": 10.03, "b": 22.43, "gamma": 90.0}}}, "values": {"surface_energy_J_per_m2": 1.81, "ionisation_energy_eV": 5.57, "electron_affinity_eV": 1.39, "gap_at_face_eV": 3.28, "filled_surface_states_above_valence_top_eV": 0.35, "empty_surface_states_below_conduction_bottom_eV": 0.54, "tensile_surface_stress_averaged_over_directions_N_per_m": -0.6, "outer_atoms_move_out_from_slab_middle_A": {"O": 0.01}}, "ground_state": {"method": "r²SCAN", "program": "dft", "energy_above_hull_meV_per_atom": 33, "magnetic_order": "none"}, "notes_on_the_results": {"notes": ["A calculation of the band edges in HSE06 failed.", "Another cut of this face gives 1.87 J/m²."]}, "run_times": {"this_property": ["The learned potential PET-OMat, first guess at the structure, which DFT may not use (40 atoms): 13 s on 4 vCPUs (AMD EPYC).", "The learned potential PET-OMat, screening and relaxations of candidate slabs, 5 runs: from 11 s (at most 128 atoms) to 11 min (at most 200 atoms, 6 faces) on 16 vCPUs, summing to 20 min.", "r²SCAN relaxation in a fixed cell, 8 runs (cell with vacuum): from 34 s (80 atoms, 4 k-points, 5 steps) to 5.6 min (320 atoms, 2 k-points, 5 steps) on 16 vCPUs (AMD EPYC), summing to 20 min.", "r²SCAN single point, 15 runs: from 17 s (160 atoms, 1 k-point, cell with vacuum) to 2.8 min (320 atoms, 2 k-points, cell with vacuum) on 16 vCPUs (AMD EPYC), summing to 18 min.", "r²SCAN single point (40 atoms, 36 k-points): 37 s on 4 vCPUs (AMD EPYC).", "r²SCAN single point with band energies, 4 runs (cell with vacuum): from 3.0 min (240 atoms, 4 k-points, bands at 6 k-points) to 6.9 min (320 atoms, 2 k-points, bands at 9 k-points) on 16 vCPUs (AMD EPYC), summing to 19 min.", "r²SCAN single point with band energies (40 atoms, 3×3×3 k-mesh, bands at 1 k-point): 10 s on 4 vCPUs (AMD EPYC).", "HSE06 single point with band energies (40 atoms, 3×3×3 k-mesh, bands at 1 k-point): 53 s on 16 vCPUs (Intel Xeon).", "HSE06 single point, 2 runs (cell with vacuum): 17 min (160 atoms, 1 k-point) and 51 min (80 atoms, 4 k-points) on 16 vCPUs (AMD EPYC).", "HSE06 single point, out of memory, 2 runs (200 atoms, 2 k-points, cell with vacuum): 73 to 89 s each on 16 vCPUs (AMD EPYC).", "Together these used 40 vCPU-hours.", "These runs were for 4 cuts of its faces together."]}}